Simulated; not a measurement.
{"case": "C in place of Si at the interface of HfSi₂(010) on Si(001)", "method": "The results below are calculated by density functional theory, and not measured. Each follows the name of its functional. The learned potential PET-MAD relaxed 246 starting structures. From its lowest, r²SCAN in our DFT code (PAW, 500 eV, Gaussian smearing of 0.1 eV) relaxed 17 to 0.02 eV/Å on a shifted 3×3 k-mesh, and gave the listed sites' values on 6×6. The slab has a dipole correction. Its two ends are held, at the distance that PET-MAD's relaxation or else the clean cell gave, unless r²SCAN's stress across it was over 0.3 GPa and so reset that. HSE06, also in our DFT code, ran on the whole cell at r²SCAN's structures. Its value is its difference from r²SCAN on 4×4, added to r²SCAN's. Taking that on 3×3 instead moves the energies and shifts that are given by up to 0.02 eV. For 5 of HSE06's sites our DFT code warned that a state with a gap or unpaired electrons might lie lower, which wasn't pursued. Band edges are the bulk crystal's in the same functional, placed in the cell by the potential at its atoms. For the lower density, only each region's lowest site, and any undistorted rival of a distorted one, were relaxed again by r²SCAN in a wider cell, with spin where they had it and values on 2×2. The meshes leave a change of under about 0.03 eV between the densities unresolved. A site has spin only where a moment is given. Nothing has spin–orbit coupling.", "check_against_measurements": "This method failed its check against measurements: r²SCAN missed 14 segregation and partition energies at silicides and germanides by 0.46 eV (root mean square), against 0.28 eV for guessing zero, though nearly all of those rest on one study each and about half weren't at equilibrium. Its shifts at the lowest site missed 22 measured changes in the effective barrier, mostly at unknown densities of dopant, by 0.26 eV, against 0.29 eV for guessing no change, and had the right sign for only 11 of the 15 that were 0.1 eV or more. No measurement tested the segregation energy from the semiconductor's interior, which site is lowest, the barriers themselves, or any value in HSE06 or at the lower density.", "numerical_checks": "In 24 cases at contacts, r²SCAN single points in VASP came within 0.08 eV of our DFT code's for one segregation energy each and any shift, and a finer k-mesh moved those by up to 0.04 eV. A longer search found no lower site for that energy but for a form of Se in Si that only a dense sheet can take. A slab thinner by a fifth moved four dopants' energies at one contact by up to 0.07 eV from the semiconductor's interior and 0.13 eV from the metal's.", "limits": "This is one ordered interface at 0 K, with one dopant atom in each cell. It has no steps, dislocations, vacancies, clusters or second phases, which can dominate a real sample, and nothing tests whether so much of the dopant would dissolve.", "interface": "Calculated figures here are r²SCAN's, unless another method is named. HfSi₂ (C49, space group Cmcm, with a = 3.66, b = 14.59 and c = 3.64 Å before straining) is laid with its (010) face on Si(001), and its [1 0 0] direction along the semiconductor's [1 1 0]. The semiconductor has r²SCAN's own lattice, and the contact is strained to fit it, by +5.3% along that direction and +5.7% across it. That leaves it under a mean tension of 8.8 GPa, which a relaxed film lacks. That stress lowers a dopant's energy inside the contact by about 0.28 eV for each 5 Å³ that it adds, and does the opposite for one that shrinks the crystal. This orientation was picked because it fits a small cell, and needn't be the one in which a real film grows. The Si ends in a plane of 4 Si, with 2 bonds between those atoms. The next plane has 4 Hf, and the one over it 4 Si. The bonds from the semiconductor to the contact, up to 1.2 times the sum of the covalent radii, are 12 Si–Hf of 2.75 to 2.96 Å and 4 Si–Si of 2.64 Å. The slab has 30 Å of the semiconductor under 15 Å of the contact. The contact's far face is held on the strained crystal's sites, and is bare. Hydrogen closes every bond of the semiconductor's far face. The learned potential PET-MAD searched over where each crystal ends and how the two lie, with single atoms of Hf and Si added or removed, and r²SCAN relaxed 7 of its lowest structures. The lowest of those was taken. Short anneals with that potential then found no lower arrangement of the same atoms. The search may have missed a lower structure, and kept only abrupt ones, so any mixing or further reaction of the two crystals is left out. The structure wasn't compared with a measured one.", "definitions": "The segregation energy is that of the cell with C on the lowest site found at the interface, less that with it on the lowest found in one side's interior, both in place of Si. It is negative where the dopant prefers the interface, which reaches from about 3.7 Å under the boundary to 4.6 Å over it. The boundary is the height at which Si, below, meets HfSi₂. The energies in sites count from that lowest site at the interface. Every cell is neutral and has one dopant, so in an interior too the dopants form a sheet. Its carriers can pass to the other side, 1 to 2 nm away, so that reference isn't a bulk crystal's at a set Fermi level. The shift is the doped cell's barrier for electrons less the clean cell's, from the electrostatic potential at the deep atoms of each side, so that it includes any band bending in the first 1 to 2 nm. The barrier for holes changes by as much the other way. A barrier lies between the Fermi level and a band edge of bulk Si, and is negative where the Fermi level is in that band. C was also tried in place of Hf or as an interstitial, with DFT only where the potential put that near the lowest. Sites that replace different atoms are compared at the chemical potentials that the crystals Si and HfSi₂ set.", "warnings": ["In r²SCAN the fit leaves HfSi₂ under a mean tension of 8.8 GPa, which can move a misfitting dopant's energy there by tenths of an eV from a relaxed film's.", "Some of these results are doubtful; see the notes after them."], "dopant_density_in_1e14_per_cm2": 1.69, "segregation_energy_eV": {"from the interior of Si": {"r2SCAN": -0.37, "HSE06": -0.32}, "from the interior of HfSi₂": {"r2SCAN": -1.22, "HSE06": -1.34}}, "electron_barrier_shift_eV": {"r2SCAN": 0.12, "HSE06": 0.12}, "lowest_site_at_the_interface": {"relaxed_in": "r2SCAN", "place": "the first atomic layer of Si", "sort": "in place of Si", "height_over_the_boundary_A": -1.1, "neighbours": "3 Si at 1.92 to 1.96 Å and 2 Hf at 2.58 Å", "replaces_atom": 88}, "partition_energy_eV": {"inside HfSi₂ less inside Si": {"r2SCAN": 0.85, "HSE06": 1.01}}, "barriers_eV": {"r2SCAN": {"clean": {"for electrons": 0.15, "for holes": 0.63}, "doped": {"for electrons": 0.27, "for holes": 0.51}}, "HSE06": {"clean": {"for electrons": 0.28, "for holes": 0.88}, "doped": {"for electrons": 0.4, "for holes": 0.76}}}, "at_a_lower_density_in_r2SCAN": {"dopant_density_in_1e14_per_cm2": 0.42, "segregation_energy_eV": {"from the interior of Si": -0.31, "from the interior of HfSi₂": -0.99}, "electron_barrier_shift_eV": 0.03, "neighbours_at_the_interface": "3 Si at 1.92 to 1.95 Å and 2 Hf at 2.62 to 2.63 Å"}, "over_all_sorts_of_site_in_r2SCAN": {"lowest_sort": {"at the interface": "as an interstitial", "inside Si": "in place of Si", "inside HfSi₂": "as an interstitial"}, "segregation_energy_eV": {"from the interior of Si": -0.51, "from the interior of HfSi₂": -0.47}, "electron_barrier_shift_eV": -0.07}, "sites": [{"relaxed_in": "r2SCAN", "place": "the interior of Si", "sort": "in place of Si", "height_over_the_boundary_A": -15.8, "neighbours": "4 Si at 2.03 Å", "replaces_atom": 44, "counts_as_the_interface": false, "energy_eV": {"r2SCAN": 0.37, "HSE06": 0.32}}, {"relaxed_in": "r2SCAN", "place": "the seventh atomic layer of Si", "sort": "in place of Si", "height_over_the_boundary_A": -9.0, "neighbours": "4 Si at 2.02 to 2.03 Å", "replaces_atom": 49, "counts_as_the_interface": false, "energy_eV": {"r2SCAN": 0.34}}, {"relaxed_in": "r2SCAN", "place": "the third atomic layer of Si", "sort": "in place of Si", "height_over_the_boundary_A": -3.6, "neighbours": "4 Si at 2.00 to 2.02 Å", "replaces_atom": 86, "counts_as_the_interface": true, "energy_eV": {"r2SCAN": 0.29, "HSE06": 0.27}, "electron_barrier_shift_eV": {"r2SCAN": 0.16, "HSE06": 0.16}}, {"relaxed_in": "r2SCAN", "place": "the third atomic layer of Si", "sort": "in place of Si", "height_over_the_boundary_A": -3.5, "neighbours": "4 Si at 2.01 to 2.03 Å", "replaces_atom": 90, "counts_as_the_interface": true, "energy_eV": {"r2SCAN": 0.3}, "electron_barrier_shift_eV": {"r2SCAN": 0.11}}, {"relaxed_in": "r2SCAN", "place": "the second atomic layer of Si", "sort": "in place of Si", "height_over_the_boundary_A": -2.2, "neighbours": "4 Si at 1.99 to 2.03 Å and 1 Hf at 2.97 Å", "replaces_atom": 87, "counts_as_the_interface": true, "energy_eV": {"r2SCAN": 0.32}, "electron_barrier_shift_eV": {"r2SCAN": 0.04}}, {"relaxed_in": "r2SCAN", "place": "the first atomic layer of Si", "sort": "in place of Si", "height_over_the_boundary_A": -1.1, "neighbours": "3 Si at 1.92 to 1.96 Å and 2 Hf at 2.58 Å", "replaces_atom": 88, "counts_as_the_interface": true, "energy_eV": {"r2SCAN": 0.0, "HSE06": 0.0}, "electron_barrier_shift_eV": {"r2SCAN": 0.12, "HSE06": 0.12}}, {"relaxed_in": "r2SCAN", "place": "the interface", "sort": "as an interstitial", "height_over_the_boundary_A": 3.8, "neighbours": "3 Si at 1.88 to 1.96 Å and 2 Hf at 2.18 Å", "counts_as_the_interface": true, "energy_eV": {"r2SCAN": -0.11}, "electron_barrier_shift_eV": {"r2SCAN": -0.04}}, {"relaxed_in": "r2SCAN", "place": "the interface", "sort": "as an interstitial", "height_over_the_boundary_A": 3.8, "neighbours": "3 Si at 1.87 to 1.98 Å and 2 Hf at 2.19 Å", "counts_as_the_interface": true, "energy_eV": {"r2SCAN": -0.14, "HSE06": -0.25}, "electron_barrier_shift_eV": {"r2SCAN": -0.07, "HSE06": -0.07}}, {"relaxed_in": "r2SCAN", "place": "the interior of HfSi₂", "sort": "as an interstitial", "height_over_the_boundary_A": 7.4, "neighbours": "3 Si at 1.88 to 1.97 Å and 2 Hf at 2.17 Å", "counts_as_the_interface": false, "energy_eV": {"r2SCAN": 0.47}}, {"relaxed_in": "r2SCAN", "place": "the interior of HfSi₂", "sort": "in place of Si", "height_over_the_boundary_A": 9.0, "neighbours": "2 Si at 1.85 to 1.93 Å and 4 Hf at 2.45 to 2.52 Å", "replaces_atom": 126, "moved_off_that_site_A": 0.9, "largest_move_of_another_atom_A": 0.9, "counts_as_the_interface": false, "energy_eV": {"r2SCAN": 1.22, "HSE06": 1.34}}, {"relaxed_in": "r2SCAN", "place": "the interior of HfSi₂", "sort": "as an interstitial", "height_over_the_boundary_A": 10.8, "neighbours": "3 Si at 1.91 to 1.97 Å and 2 Hf at 2.20 Å", "counts_as_the_interface": false, "energy_eV": {"r2SCAN": 0.33}}], "change_in_an_electrons_potential_energy": {"about": "In r²SCAN, with the dopant on that lowest site: the median over the other atoms in slices of 4 Å, against the deep atoms of Si.", "height_over_the_boundary_A": [-29, -26, -23, -18, -14, -10, -6, -2, 2, 6, 10, 14], "eV": [0.0, 0.0, 0.0, 0.0, 0.0, 0.0, 0.0, -0.04, -0.12, -0.12, -0.12, -0.12]}, "structures": {"about": "Cartesian positions in Å, both relaxed in r²SCAN. The doped one has the lowest site at the interface, and began from PET-MAD's relaxed structure. Atoms count from 1.", "cell": [[7.6993, 0.0, 0.0], [0.0, 7.6993, 0.0], [0.0, 0.0, 60.3765]], "boundary_z": 38.54, "held_atoms": [1, 2, 9, 10, 17, 18, 25, 26, 33, 34, 35, 36, 37, 38, 39, 40, 128, 129, 136, 137, 144, 145, 152, 153], "clean": ["Si 1.606 5.770 7.875", "Si 1.954 7.694 9.160", "Si 3.875 3.845 10.519", "Si 3.838 5.770 11.879", "Si 5.763 1.921 13.240", "Si 5.766 3.845 14.601", "Si 7.691 7.695 15.962", "Si 7.691 1.921 17.324", "Si 1.605 1.920 7.875", "Si 1.954 3.845 9.160", "Si 3.875 7.695 10.519", "Si 3.838 1.921 11.879", "Si 5.763 5.770 13.240", "Si 5.766 7.695 14.601", "Si 7.691 3.845 15.962", "Si 7.691 5.770 17.323", "Si 5.456 5.770 7.874", "Si 5.803 7.695 9.159", "Si 0.025 3.845 10.519", "Si 7.687 5.770 11.879", "Si 1.913 1.921 13.239", "Si 1.916 3.845 14.601", "Si 3.841 7.695 15.962", "Si 3.841 1.921 17.324", "Si 5.455 1.921 7.874", "Si 5.804 3.845 9.159", "Si 0.025 7.695 10.519", "Si 7.687 1.920 11.879", "Si 1.913 5.770 13.240", "Si 1.916 7.695 14.601", "Si 3.841 3.845 15.962", "Si 3.841 5.770 17.323", "H 0.133 5.771 7.672", "H 2.173 5.770 6.502", "H 2.171 1.922 6.502", "H 0.132 1.921 7.674", "H 6.021 5.772 6.500", "H 3.982 5.769 7.673", "H 3.981 1.922 7.673", "H 6.020 1.919 6.500", "Si 1.917 5.771 18.685", "Si 1.917 7.695 20.046", "Si 3.842 3.846 21.408", "Si 3.842 5.771 22.770", "Si 5.767 1.921 24.130", "Si 5.767 3.845 25.492", "Si 7.692 7.698 26.854", "Si 7.692 1.921 28.219", "Si 1.918 5.771 29.572", "Si 1.918 7.691 30.938", "Si 3.843 3.849 32.299", "Si 1.916 1.921 18.685", "Si 1.917 3.846 20.046", "Si 3.842 7.695 21.408", "Si 3.842 1.921 22.769", "Si 5.767 5.771 24.132", "Si 5.767 7.697 25.493", "Si 7.692 3.844 26.854", "Si 7.692 5.771 28.212", "Si 1.918 1.922 29.582", "Si 1.918 3.852 30.938", "Si 3.843 7.694 32.299", "Si 5.766 5.771 18.685", "Si 5.766 7.695 20.046", "Si 7.691 3.846 21.408", "Si 7.691 5.771 22.770", "Si 1.917 1.921 24.130", "Si 1.917 3.845 25.492", "Si 3.842 7.698 26.854", "Si 3.843 1.921 28.219", "Si 5.768 5.771 29.572", "Si 5.768 7.691 30.938", "Si 7.693 3.850 32.299", "Si 5.766 1.921 18.685", "Si 5.767 3.846 20.046", "Si 7.691 7.695 21.408", "Si 7.692 1.921 22.769", "Si 1.917 5.771 24.132", "Si 1.918 7.697 25.493", "Si 3.842 3.844 26.854", "Si 3.843 5.771 28.212", "Si 5.768 1.922 29.582", "Si 5.768 3.852 30.938", "Si 7.693 7.694 32.299", "Si 3.843 5.771 33.668", "Si 5.768 1.922 35.003", "Si 5.768 3.859 36.389", "Si 7.693 0.765 37.524", "Si 3.843 1.922 33.651", "Si 5.768 5.772 35.034", "Si 5.768 7.685 36.388", "Si 7.693 3.079 37.524", "Si 7.693 5.772 33.668", "Si 1.919 1.922 35.003", "Si 1.919 3.859 36.389", "Si 3.843 0.765 37.524", "Si 7.693 1.922 33.651", "Si 1.918 5.772 35.034", "Si 1.919 7.685 36.388", "Si 3.843 3.078 37.524", "Hf 5.768 0.003 39.339", "Si 3.844 5.771 39.687", "Hf 3.845 3.861 42.134", "Si 5.769 5.771 41.339", "Si 3.845 5.771 44.173", "Si 5.770 3.844 44.168", "Hf 5.768 3.840 39.340", "Si 3.844 1.921 39.880", "Hf 3.845 7.681 42.134", "Si 5.769 1.922 41.441", "Si 3.845 1.922 44.180", "Si 5.769 0.000 44.168", "Hf 1.919 0.003 39.339", "Si 7.693 5.771 39.689", "Hf 7.694 3.861 42.134", "Si 1.920 5.771 41.339", "Si 7.695 5.771 44.173", "Si 1.920 3.844 44.168", "Hf 1.919 3.840 39.340", "Si 7.694 1.921 39.880", "Hf 7.694 7.681 42.134", "Si 1.920 1.922 41.441", "Si 7.695 1.922 44.180", "Si 1.920 0.000 44.168", "Hf 5.770 5.772 46.241", "Si 3.846 3.846 46.912", "Hf 3.846 1.922 49.110", "Hf 5.772 3.848 53.197", "Si 3.847 1.923 53.877", "Si 5.771 3.848 48.472", "Si 3.847 3.848 51.180", "Si 5.771 1.923 51.184", "Hf 5.770 1.922 46.235", "Si 3.846 7.697 46.912", "Hf 3.846 5.772 49.110", "Hf 5.772 7.697 53.197", "Si 3.847 5.773 53.877", "Si 5.771 7.696 48.472", "Si 3.847 7.696 51.180", "Si 5.771 5.773 51.183", "Hf 1.921 5.772 46.241", "Si 7.695 3.846 46.912", "Hf 7.696 1.922 49.110", "Hf 1.922 3.848 53.197", "Si 7.697 1.923 53.877", "Si 1.921 3.848 48.472", "Si 7.696 3.848 51.180", "Si 1.921 1.923 51.184", "Hf 1.921 1.922 46.235", "Si 7.695 7.697 46.912", "Hf 7.696 5.772 49.110", "Hf 1.922 7.697 53.197", "Si 7.697 5.773 53.877", "Si 1.921 7.696 48.472", "Si 7.696 7.696 51.180", "Si 1.921 5.773 51.183"], "doped": ["Si 1.606 5.770 7.977", "Si 1.954 7.694 9.263", "Si 3.875 3.846 10.622", "Si 3.838 5.770 11.983", "Si 5.763 1.920 13.344", "Si 5.766 3.845 14.706", "Si 7.691 7.695 16.069", "Si 7.691 1.920 17.432", "Si 1.605 1.920 7.978", "Si 1.954 3.845 9.263", "Si 3.875 7.695 10.623", "Si 3.838 1.921 11.983", "Si 5.763 5.770 13.345", "Si 5.766 7.695 14.706", "Si 7.691 3.845 16.068", "Si 7.691 5.770 17.430", "Si 5.456 5.770 7.977", "Si 5.803 7.695 9.262", "Si 0.025 3.846 10.623", "Si 7.687 5.770 11.983", "Si 1.913 1.920 13.344", "Si 1.916 3.845 14.706", "Si 3.841 7.695 16.068", "Si 3.841 1.920 17.430", "Si 5.455 1.921 7.977", "Si 5.804 3.845 9.262", "Si 0.024 7.695 10.622", "Si 7.688 1.920 11.983", "Si 1.913 5.770 13.344", "Si 1.916 7.695 14.706", "Si 3.841 3.845 16.068", "Si 3.841 5.770 17.429", "H 0.133 5.771 7.775", "H 2.173 5.770 6.604", "H 2.171 1.922 6.605", "H 0.132 1.921 7.776", "H 6.021 5.772 6.603", "H 3.982 5.769 7.776", "H 3.981 1.922 7.776", "H 6.020 1.919 6.603", "Si 1.917 5.769 18.792", "Si 1.918 7.693 20.155", "Si 3.842 3.846 21.519", "Si 3.842 5.769 22.885", "Si 5.769 1.919 24.237", "Si 5.770 3.839 25.604", "Si 7.692 7.700 26.977", "Si 7.693 1.921 28.354", "Si 1.928 5.766 29.674", "Si 1.931 7.673 31.052", "Si 3.843 3.879 32.467", "Si 1.917 1.920 18.793", "Si 1.918 3.845 20.155", "Si 3.842 7.693 21.519", "Si 3.842 1.919 22.879", "Si 5.770 5.768 24.245", "Si 5.773 7.697 25.603", "Si 7.692 3.837 26.973", "Si 7.692 5.766 28.327", "Si 1.934 1.917 29.706", "Si 1.944 3.859 31.051", "Si 3.843 7.663 32.440", "Si 5.766 5.769 18.792", "Si 5.766 7.693 20.155", "Si 7.691 3.845 21.514", "Si 7.692 5.768 22.879", "Si 1.915 1.919 24.238", "Si 1.914 3.839 25.604", "Si 3.843 7.696 26.955", "Si 3.843 1.914 28.325", "Si 5.757 5.766 29.674", "Si 5.755 7.673 31.052", "Si 7.693 3.851 32.358", "Si 5.766 1.920 18.793", "Si 5.765 3.845 20.155", "Si 7.692 7.693 21.515", "Si 7.692 1.920 22.874", "Si 1.914 5.768 24.245", "Si 1.913 7.697 25.603", "Si 3.842 3.837 26.959", "Si 3.843 5.768 28.306", "Si 5.752 1.917 29.706", "Si 5.743 3.858 31.051", "Si 7.693 7.669 32.387", "Si 3.844 5.789 33.902", "Si 5.794 1.918 35.060", "Si 5.899 3.774 36.537", "C 7.694 0.579 37.430", "Si 3.843 1.908 33.759", "Si 5.847 5.750 35.211", "Si 6.067 7.752 36.473", "Si 7.694 2.471 37.735", "Si 7.693 5.741 33.748", "Si 1.893 1.918 35.061", "Si 1.790 3.774 36.537", "Si 3.845 0.671 37.491", "Si 7.694 1.924 33.686", "Si 1.839 5.750 35.210", "Si 1.621 7.751 36.474", "Si 3.845 3.006 37.452", "Hf 5.939 0.091 39.255", "Si 3.846 5.815 39.709", "Hf 3.845 3.883 42.119", "Si 5.792 5.787 41.280", "Si 3.846 5.782 44.160", "Si 5.764 3.852 44.164", "Hf 5.767 3.763 39.323", "Si 3.846 1.853 39.760", "Hf 3.846 7.694 42.120", "Si 5.700 1.932 41.449", "Si 3.846 1.935 44.174", "Si 5.766 0.010 44.164", "Hf 1.752 0.091 39.256", "Si 7.695 5.688 39.594", "Hf 7.695 3.867 42.146", "Si 1.899 5.787 41.280", "Si 7.696 5.795 44.167", "Si 1.927 3.852 44.164", "Hf 1.924 3.763 39.323", "Si 7.695 1.995 40.129", "Hf 7.695 7.699 42.142", "Si 1.991 1.932 41.449", "Si 7.696 1.933 44.181", "Si 1.926 0.010 44.165", "Hf 5.771 5.778 46.231", "Si 3.846 3.856 46.909", "Hf 3.847 1.928 49.106", "Hf 5.772 3.848 53.197", "Si 3.847 1.923 53.877", "Si 5.771 3.853 48.469", "Si 3.847 3.851 51.180", "Si 5.771 1.926 51.182", "Hf 5.771 1.928 46.233", "Si 3.846 7.702 46.909", "Hf 3.847 5.777 49.109", "Hf 5.772 7.697 53.197", "Si 3.847 5.773 53.877", "Si 5.771 7.699 48.472", "Si 3.847 7.700 51.181", "Si 5.771 5.777 51.182", "Hf 1.920 5.778 46.231", "Si 7.696 3.853 46.908", "Hf 7.696 1.925 49.109", "Hf 1.922 3.848 53.197", "Si 7.697 1.923 53.877", "Si 1.922 3.853 48.469", "Si 7.696 3.849 51.180", "Si 1.922 1.926 51.182", "Hf 1.920 1.928 46.233", "Si 7.696 7.701 46.912", "Hf 7.696 5.776 49.110", "Hf 1.922 7.697 53.197", "Si 7.697 5.773 53.877", "Si 1.922 7.699 48.472", "Si 7.696 7.699 51.180", "Si 1.922 5.777 51.182"]}, "notes_on_the_results": {"warnings": ["At the interface r²SCAN puts C 0.14 eV lower as an interstitial, so the main values aren't those of its lowest site.", "Inside HfSi₂, r²SCAN puts C 0.89 eV lower as an interstitial, so the main value from there isn't counted from its lowest site.", "In r²SCAN the segregation energy from HfSi₂ changes by +0.23 eV at the lower density, so the main value isn't a lone dopant's."]}, "run_times": ["r²SCAN relaxation in our DFT code, 20 runs (156 to 157 atoms): 171 to 443 s each on 16 vCPUs (AMD EPYC, Intel Xeon).", "search of the dopant's sites with the learned potential PET-MAD (156 atoms): 563 s on 16 vCPUs (AMD EPYC).", "r²SCAN single point in our DFT code, 29 runs (2 to 157 atoms): 3 to 518 s each on 16 vCPUs (AMD EPYC).", "run in our DFT code that needed a larger machine, 10 runs (156 to 624 atoms): 159 to 846 s each on 32 vCPUs (AMD EPYC).", "HSE06 single point in our DFT code, 6 runs (156 to 157 atoms): 310 to 636 s each on 60 vCPUs (AMD EPYC, Intel Xeon).", "HSE06 single point in our DFT code, 6 runs (156 to 157 atoms): 278 to 374 s each on 32 vCPUs (AMD EPYC).", "HSE06 single point in our DFT code (2 atoms): 7 s on 16 vCPUs (AMD EPYC).", "run in our DFT code that needed a larger machine, 4 runs (624 atoms): 1,011 to 1,417 s each on 60 vCPUs (AMD EPYC, Intel Xeon).", "r²SCAN relaxation in our DFT code, 4 runs (624 atoms): 725 to 1,596 s each on 60 vCPUs (Intel Xeon).", "r²SCAN single point in our DFT code, 4 runs (624 atoms): 341 to 647 s each on 60 vCPUs (Intel Xeon).", "r²SCAN band edges of a bulk crystal in our DFT code, 2 runs (2 atoms): 5 s each on 16 vCPUs (AMD EPYC).", "HSE06 band edges of a bulk crystal in our DFT code (2 atoms): 7 s on 16 vCPUs (AMD EPYC)."]}